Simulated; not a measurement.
{"formula": "Fe3Co", "space_group": "Cmmm", "property": "magnetic ground state among collinear orders", "method": {"name": "r²SCAN", "program": "dft", "known_error": "On metals of V to Ni other than oxides and halides in our tests, it told rightly whether a magnet has a net moment or is an antiferromagnet in 82 of 96, made strong magnets' net moments 14% too large on average, and gave moments to 13 of 22 that have no magnetic order. Its competing phases and elements may have used any of our builds. Put on one zero, their energies agreed within 0.13 meV per atom in nine of ten, but about one magnetic run in fifty ended in another state."}, "notes": ["The moments are spins alone, and a site's is that within a sphere whose radius is about 0.4 of its atom's shortest bond.", "A label such as Fe1 counts that element's sites, in the structure's order.", "Moments that are too large can reverse the polarisation's sign, as they do in iron.", "r²SCAN puts the magnetic metals Cr, Fe and Co too low in energy beside many of their compounds, so one that has been made can seem unstable, most of all where that element is among its competing phases.", "In our tests r²SCAN made most magnetic metals' net moments too large, a few by over half. A weak moment can be several times too large, and even a large one may not be real."], "caution": "Some of these results are doubtful; see the notes after them.", "structure": {"cell": {"a": 2.847, "b": 4.025, "c": 8.027}, "sites": [["Fe", "2a", 0, 0, 0], ["Fe", "4l", 0, 0.5, 0.2531], ["Co", "2d", 0, 0, 0.5]], "relaxed_in": "r²SCAN", "starting_structure": "a calculated one from the Alexandria database"}, "values": {"magnetic_order": "ferromagnetic", "kind_of_order_is_decided_in_this_method": true, "net_moment_μB_per_formula_unit": 9.85, "magnetisation_T": 2.5, "site_moments_μB": {"Fe1": 2.76, "Fe2": 2.81, "Co": 2.04}, "spin_polarisation_at_fermi_level_percent": -39, "list_of_orders": [{"order": "parallel spins", "energy_meV_per_magnetic_atom": 0}, {"order": "spins opposed in none of the Co–Fe2 pairs at 2.44 Å, none of the Fe2–Fe2 pairs at 2.47 Å and half of the Fe1–Fe2 pairs at 2.48 Å", "energy_meV_per_magnetic_atom": 104}, {"order": "spins opposed in none of the Co–Fe2 pairs at 2.44 Å, none of the Fe2–Fe2 pairs at 2.47 Å and all of the Fe1–Fe2 pairs at 2.48 Å", "energy_meV_per_magnetic_atom": 205}, {"order": "Co opposed to Fe (spins opposed in all of the Co–Fe2 pairs at 2.44 Å, none of the Fe2–Fe2 pairs at 2.47 Å and none of the Fe1–Fe2 pairs at 2.48 Å) (1.4 μB on Co)", "energy_meV_per_magnetic_atom": 239}]}, "measured": ["Measured on Fe3Co (phase not stated): saturation magnetisation 2.504 T (298 K).", "Measured on Fe3Co (phase not stated): saturation moment per atom 2.5 μB (approximate peak value of Fe-Co alloys near this composition).", "Measured on Fe0.75Co0.25 (alloy, Im-3m): saturation moment per atom 2.45 μB (magnetization)."], "ground_state": {"method": "r²SCAN", "program": "dft", "energy_above_hull_meV_per_atom": 51}, "notes_on_the_results": {"notes": ["By their coarse meshes of k-points, the list's energies can be several meV off.", "The polarisation is averaged over about 0.1 eV, and is negative since it favours the minority spin.", "Another structure of this formula, one from the Materials Project in space group P4/mmm, lies 45 meV per atom below the crystal.", "This is the lowest state found from 17 collinear starts. The list's distances and energies, per Fe or Co atom, are from rougher runs with fewer k-points, on the structure relaxed from parallel spins. With the two compared states relaxed and with the full k-points, the best other state lies 101 meV per Fe or Co atom higher. The list leaves out further states, from +231 up."]}}